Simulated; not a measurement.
{"formula": "BaAg2ScSe4", "space_group": "I222", "property": "relaxed structure and formation energy", "method": {"name": "r²SCAN+rVV10", "program": "dft"}, "notes": ["The hull is built from a list of measured and predicted phases of these elements, in the same method. Most of those were relaxed by a learned potential and then loosely by DFT, which in a few left the potential's cell as it was.", "In our tests the cohesive energies of 22 transition metals missed by 0.4 eV per atom on average, and a compound carries its elements' errors in proportion.", "The states at the Fermi level are averaged over about 0.1 eV.", "Our list of phases has no other structure of this formula, so none was compared."], "values": {"formation_energy_eV_per_atom": -1.18, "energy_above_hull_meV_per_atom": 117, "cohesive_energy_eV_per_atom": 4.13, "band_gap_eV": 0.0, "states_at_fermi_level_per_eV_per_atom": 0.27, "unenhanced_sommerfeld_coefficient_mJ_per_K2_per_mol_of_atoms": 0.65, "density_g_per_cm3": 5.6, "volume_Å3_per_atom": 26.48, "magnetic_order": "none", "dimensions_of_bonding": 3, "is_polar": false, "nearest_neighbours_Å": {"Ag–Se": 2.56, "Sc–Se": 2.57, "Ba–Se": 3.31}, "neighbours": {"Ag": "4 Se (2 at 2.56 and 2 at 2.82 Å) and 1 Ag at 3.00 Å [AgSe₄, with angles of 87, 93, 131 and 179°]", "Ba": "8 Se (4 at 3.31 and 4 at 3.39 Å) [BaSe₈ triangular dodecahedron]", "Sc": "4 Se at 2.57 Å [ScSe₄ tetrahedron, angles 106 to 112°]", "Se": "2 Ag at 2.56 and 2.82 Å, 1 Sc at 2.57 Å and 2 Ba at 3.31 and 3.39 Å"}, "shortest_distances_of_other_pairs_Å": {"Ag–Sc": 3.79, "Ag–Ba": 3.97}, "lowest_mixture_of_other_formulas": [{"formula": "BaAgScSe3", "space_group": "Pnma", "share_of_atoms": 0.375, "formation_energy_eV_per_atom": -1.694, "structure_is_from": "OQMD"}, {"formula": "Ag2Se", "space_group": "P2_12_12_1", "share_of_atoms": 0.281, "formation_energy_eV_per_atom": -0.125, "structure_is_from": "the Materials Project"}, {"formula": "BaSc2Se4", "space_group": "Pnma", "share_of_atoms": 0.219, "formation_energy_eV_per_atom": -2.143, "structure_is_by_analogy": true}, {"formula": "BaSe3", "space_group": "P-42_1m", "share_of_atoms": 0.125, "formation_energy_eV_per_atom": -1.266, "structure_is_from": "the Materials Project"}], "energy_above_that_mixture_meV_per_atom": 117}, "structure": {"cell": {"a": 6.954, "b": 7.347, "c": 8.293}, "sites": [["Ag", "4i", 0, 0, 0.3191], ["Ba", "2b", 0.5, 0, 0], ["Sc", "2d", 0, 0.5, 0], ["Se", "8k", 0.2053, 0.2906, 0.1787]], "relaxed_in": "r²SCAN+rVV10", "before_relaxation": {"source": "a calculated one from the Alexandria database", "space_group": "I222", "cell": {"a": 6.996, "b": 7.466, "c": 8.488}, "sites": [["Ag", "4i", 0, 0, 0.3181], ["Ba", "2b", 0.5, 0, 0], ["Sc", "2d", 0, 0.5, 0], ["Se", "8k", 0.2037, 0.2926, 0.1778]]}}, "notes_on_the_results": {"notes": ["DFT reaches this structure both by itself and after a learned potential has taken the relaxation's first steps. No distortion of lower symmetry was looked for, except any that an order of spins or orbitals brings, so the crystal may be unstable against one.", "Through its 4 Se, Ag shares edges with 4 Ba, and corners with 4 Ag (Ag–Se–Ag 149°) and 4 Sc. Through its 8 Se, Ba shares edges with 8 Ag and 2 Sc, and corners with 8 Ba and 4 Sc. Through its 4 Se, Sc shares edges with 2 Ba, and corners with 8 Ag and 4 Ba.", "The formation energy is relative to fcc Ag, bcc Ba, hcp Sc (ferromagnetic in r²SCAN+rVV10, unlike the real metal; the moments lower that metal by about 40 meV per Sc atom) and trigonal Se.", "No lower state came from starting with parallel spins."], "on_the_method": {"known_error": "On compounds with a large volume per atom in our tests, it missed measured formation enthalpies by 0.06 eV per atom and volumes by 1.7% on average. Its competing phases and elements may have used any of our builds. Put on one zero, their energies agreed within 0.13 meV per atom in nine of ten, but about one magnetic run in fifty ended in another state."}}, "run_times": {"relaxation_and_ground_state": ["The learned potential PET-MAD, first guess at the structure, which DFT may not use (8 atoms): 10 s on 4 vCPUs (Intel Xeon).", "r²SCAN+rVV10 single point, 5 runs (8 atoms): from 12 s (192 k-points, light settings) to 21 s (192 k-points, spin-polarised, light settings) on 4 vCPUs (AMD EPYC), summing to 80 s.", "r²SCAN+rVV10 single point (8 atoms, 432 k-points): 10 s on 16 vCPUs (AMD EPYC).", "r²SCAN+rVV10 relaxation (8 atoms, 192 k-points, 7 steps): 14 s on 16 vCPUs (AMD EPYC).", "r²SCAN+rVV10 relaxation (8 atoms, 4×4×4 k-mesh, 5 steps): 17 s on 4 vCPUs (AMD EPYC).", "r²SCAN+rVV10 single point with band energies (8 atoms, 6×6×6 k-mesh, bands at 176 k-points): 17 s on 16 vCPUs (AMD EPYC).", "Together these used 18 vCPU-minutes."]}}